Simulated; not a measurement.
{"formula": "Fe3RhO", "space_group": "Pm-3m", "property": "electric field gradients and quadrupole couplings", "method": {"name": "r²SCAN", "program": "dft", "known_error": "In our tests on 74 crystals, none a known magnet or with a U, 83 quadrupole couplings lay typically 10% from the measured ones, but small ones can be far off, and in four salts with nearly degenerate d orbitals Fe's Mössbauer splittings were mostly 1.6 to 3 times too large."}, "notes": ["The gradients are for atoms at rest. Vzz is the tensor's principal value of largest size.", "The gradients are those of the magnetic state, whose order, uneven filling of the orbitals or slight distortion can give a site a gradient or an asymmetry that the structure's symmetry forbids. Where it makes a site's atoms differ, the largest is given.", "The remaining notes are on the crystal's structure and ground state.", "r²SCAN can give a metal moments that are too large, or that the real one lacks, and can choose the wrong order."], "caution": "The crystal's structure or ground state is in some doubt; see the notes after the results.", "values": {"sites": {"Fe": {"Vzz_1e21_V_per_m2": -0.28, "asymmetry": 0.0, "Vzz_axis": "along ⟨100⟩ (towards a neighbouring O)"}, "Rh": {"Vzz_1e21_V_per_m2": 0.0}, "O": {"Vzz_1e21_V_per_m2": 0.0}}}, "structure": {"cell": {"a": 3.88}, "sites": [["Fe", "3c", 0, 0.5, 0.5], ["Rh", "1a", 0, 0, 0], ["O", "1b", 0.5, 0.5, 0.5]], "relaxed_in": "r²SCAN", "starting_structure": "a calculated one from the Alexandria database"}, "ground_state": {"method": "r²SCAN", "program": "dft", "energy_above_hull_meV_per_atom": 392, "magnetic_order": "ferromagnetic"}, "notes_on_the_results": {"notes": ["Among the atoms of Fe, Vzz lies along 3 different directions.", "By Löwdin's projections, Fe's d orbitals hold 6.59 electrons, and dxy + dx²−y² − (dxz + dyz)/2 − dz² is +0.18, with z along the axis of Vzz. These counts move charge from anions to cations, so they compare only between sites with like neighbours, and to about 0.03 electron. A positive imbalance makes Vzz more positive, but uneven p orbitals, which aren't counted, often outweigh it.", "The remaining notes are on the crystal's structure and ground state.", "The ground state leaves out spin–orbit coupling, which is strong on Rh, and can change or remove the moments, and with them the order and any gap."]}, "run_times": {"this_property": ["r²SCAN single point with electric field gradients, 2 runs (5 atoms, spin-polarised): 36 s (3,456 k-points) and 59 s (6,912 k-points) on 4 vCPUs (AMD EPYC).", "r²SCAN single point (5 atoms, 1,458 k-points, spin-polarised): 26 s on 4 vCPUs (AMD EPYC).", "Together these used 8.1 vCPU-minutes."]}}